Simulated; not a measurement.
{"formula": "PbS", "space_group": "Fm-3m", "property": "a dopant's or impurity's charge states, levels and formation energy", "of": {"defect": "N on S's site"}, "series": ["Guests on S's site in PbS (Fm-3m)", "N on S's site in different crystals"], "results": {"r²SCAN+rVV10": {"method": {"name": "r²SCAN+rVV10 supercell at one k-point, searched from several starting structures in PBEsol, corrected for its size, and set against HSE06's band edges, with the energies of the states that are stable or nearly so from a larger supercell of 128 atoms at four k-points", "program": "VASP 6.6.1 for the supercells and the alignment of the band edges, and our DFT code for the host's permittivities, gap in HSE06 and competing phases, with our own scripts for the search, the relaxations and the size correction", "known_error": "As it's run here, 23 levels of single acceptors were 0.20 eV from measured ones on average, or 48% of their mean depth, and mostly too deep. It gave no value for 1 more, which may be the harder ones. For impurities of all sorts it missed our pass mark in Ge, since it lacked over a fifth of the levels and it often mistook the change from one guest to another: 29 levels were 24% of the gap off on average, and mostly too high. The tests of the method as it's run here weren't blind: the calculation, and our rules for which values count, were refined after results on those cases had been seen, though nothing was fitted to them. With earlier builds and no larger supercell, a blind test missed our pass mark on 15 acceptors, whose depths were 0.20 eV from measured ones on average (75% of the mean depth), and mostly too large. Formation energies were checked only for 8 interstitial 3d metals in Si, and were 0.43 eV (16%) from measured ones on average, and mostly too low.", "formation_energies": "They are VASP's, all raised by 0.12 eV, which is our DFT code's difference from it on single points at a charge of −1, each with its own elements. That is because VASP's PAW files here are lighter."}, "values": {"host_band_gap_in_HSE06_eV": 0.8, "stable_charges": [0, -1], "transition_levels": [{"charges": "0/-1", "rests_on": "a hydrogen-like model with r²SCAN's band mass", "above_valence_band_eV": 0.0, "below_conduction_band_eV": 0.8, "kind": "shallow acceptor"}], "formation_energy_with_fermi_level_at_valence_band_top_eV": {"0": 3.31, "-1": 3.31}, "formation_energy_with_fermi_level_in_mid_gap_eV": 2.91, "growth_for_these_energies": {"favours_the_defect": "most", "chemical_potentials_from_elements_at_0_K_eV": {"N": -1.03, "S": -1.34}, "in_equilibrium_with": ["N₂ gas at 1000 K and 1 bar", "elemental Pb"]}}, "bader_charges": {"method": "Bader's partition of r²SCAN+rVV10's density in our DFT code, on VASP's structures and spins, in units of e. They are usually much smaller than formal charges.", "by_the_cell's_charge": {"−1": {"guest": -1.39, "atom_that_it_replaces": -1.06, "nearest_neighbours": [{"element": "Pb", "count": 3, "mean_charge": 1.01, "in_the_perfect_crystal": 1.06}]}}}, "second_code": {"method": "Our DFT code repeated the stable states in r²SCAN+rVV10 as single points on VASP's structures and spins, with its own PAW files and its own energies of the elements. It then searched each for a lower electronic state, with the spin free and the atoms held. The structures, the band edges, any change in a larger supercell and any hydrogen-like estimate are taken from the first calculation, so those aren't checked.", "formation_energy_from_the_elements_in_mid_gap": {"VASP_eV": 3.1, "dft_eV": 3.22, "difference_as_percent": 3.9}, "search_by_charge": {"−1": "It found no state more than 0.05 eV lower."}}}, "HSE06": {"method": {"name": "HSE06 supercell at one k-point, with the atoms relaxed from where r²SCAN+rVV10 left them after a search in PBEsol, and corrected for its size, with r²SCAN+rVV10's changes of energy in a larger supercell of 128 atoms at four k-points", "program": "Our DFT code, after the semilocal runs in VASP 6.6.1, with our own scripts for the search, the relaxations and the size correction", "known_error": "As it's run here, 22 levels of single acceptors were 0.12 eV from measured ones on average, or 29% of their mean depth. It gave no value for 2 more, which may be the harder ones. For impurities of all sorts it missed our pass mark in Ge, since it lacked over a fifth of the levels and it often mistook the change from one guest to another: 30 levels were 24% of the gap off on average, and mostly too high. The tests of the method as it's run here weren't blind: the calculation, and our rules for which values count, were refined after results on those cases had been seen, though nothing was fitted to them."}, "values": {"host_band_gap_eV": 0.8, "stable_charges": [0, -1], "transition_levels": [{"charges": "0/-1", "rests_on": "a hydrogen-like model with r²SCAN's band mass", "above_valence_band_eV": 0.0, "below_conduction_band_eV": 0.8, "kind": "shallow acceptor"}]}}, "DD-RSH-CAM": {"method": {"name": "DD-RSH-CAM supercell at one k-point, with the atoms relaxed from where r²SCAN+rVV10 left them after a search in PBEsol, and corrected for its size, with r²SCAN+rVV10's changes of energy in a larger supercell of 128 atoms at four k-points", "program": "Our DFT code, after the semilocal runs in VASP 6.6.1, with our own scripts for the search, the relaxations and the size correction", "known_error": "As it's run here, 20 levels of single acceptors were 0.53 eV from measured ones on average, or 122% of their mean depth, and mostly too deep. We count that as a miss. It gave no value for 4 more, which may be the harder ones. For impurities of all sorts it missed our pass mark in Ge, since it lacked over a fifth of the levels and it often mistook the change from one guest to another: 30 levels were 23% of the gap off on average, and mostly too high. The tests of the method as it's run here weren't blind: the calculation, and our rules for which values count, were refined after results on those cases had been seen, though nothing was fitted to them."}, "values": {"host_band_gap_eV": 0.59, "stable_charges": [0, -1], "transition_levels": [{"charges": "0/-1", "rests_on": "a hydrogen-like model with r²SCAN's band mass", "above_valence_band_eV": 0.0, "below_conduction_band_eV": 0.59, "kind": "shallow acceptor"}]}}}, "formation_energy_from_the_elements_in_mid_gap": {"about": "The guest comes from its element at 0 K, and any atom that it replaces returns to its own, so no compound limits their chemical potentials. The Fermi level is in the middle of HSE06's gap, and each method has its own lowest charge there. The elements have r²SCAN's structures and magnetic orders in each method, but for weak moments and moves worth under 0.05 eV, and any change that r²SCAN found in a larger supercell is added in each. Unless it's noted otherwise, the r²SCAN and rev-vdW-DF2 values are VASP's, shifted by our DFT code's difference from it on single points in r²SCAN. The HSE06 value comes from the same code and supercells as its levels, with no dispersion forces. The rev-vdW-DF2 value comes from single points in VASP on r²SCAN's structures and spins, at each charge within 0.5 eV of the lowest in r²SCAN. HSE06's and rev-vdW-DF2's formation energies haven't been checked against measurements.", "r²SCAN+rVV10": {"program": "VASP, shifted towards our DFT code", "charge": -1, "energy_eV": 3.22}, "HSE06": {"program": "our DFT code", "charge": -1, "energy_eV": 3.41, "by_charge_with_fermi_level_at_valence_band_top_eV": {"−1": 3.82}}, "rev-vdW-DF2": {"program": "VASP, shifted towards our DFT code", "charge": -1, "energy_eV": 3.04}, "agreement": {"on_the_sign": "they agree", "spread_eV": 0.37, "spread_as_percent_of_the_mean_size": 11}}, "explaining_quantities": {"about": "These are for the first supercell, and the charges that came out stable, except those whose energy is only an estimate. Each functional relaxes from the last one's structure, and stops once it's predicted to gain under 8 meV more (16 in r²SCAN, after its first step), so distances may be a few hundredths of an Å off its own minimum, or still the last one's. One k-point can split bonds that should be equal, by as much as 6% for a soft centre in a narrow gap, and so a splitting of that size doesn't show a real distortion. A guest's move off its site may be false too. Orbitals are Kohn–Sham ones at the supercell's one k-point, which misses the band edges, and count from that functional's own valence-band top with no correction for the cell's charge, so they aren't transition levels. The nearest atoms needn't all be bonded.", "host_band_edges_on_r²SCAN+rVV10's_structure_with_the_mean_potentials_aligned": {"r²SCAN+rVV10": {"valence_band_top_eV": 0.0, "conduction_band_bottom_eV": 0.6}, "HSE06": {"valence_band_top_eV": -0.15, "conduction_band_bottom_eV": 0.66}}, "host_static_permittivity_in_r²SCAN_principal_values": [217.1, 217.1, 217.1], "r²SCAN+rVV10": {"moments_and_shares": "within VASP's atomic spheres", "nearest_atoms_of_the_replaced_atom_Å": {"Pb": [2.97, 2.97, 2.97, 2.97, 2.97, 2.97]}, "by_charge": {"-1": {"no_atom_moved_in_this_functional": true, "nearest_atoms_Å": {"Pb": [2.35, 2.35, 2.39, 3.12, 3.12, 3.13]}, "guest_off_its_site_Å": 0.31, "largest_move_of_a_host_atom_Å": 0.5, "the_cell's_moment_μB": 0, "highest_filled_orbital": {"eV": -0.37, "percent_on_the_guest": 4}, "lowest_empty_orbital": {"eV": 1.0, "percent_on_the_guest": 2}}}}, "HSE06": {"moments_and_shares": "Hirshfeld's and Voronoi's, in our DFT code", "nearest_atoms_of_the_replaced_atom_Å": {"Pb": [2.97, 2.97, 2.97, 2.97, 2.97, 2.97]}, "by_charge": {"-1": {"nearest_atoms_Å": {"Pb": [2.28, 2.28, 2.3, 3.31, 3.31, 3.33]}, "guest_off_its_site_Å": 0.54, "largest_move_of_a_host_atom_Å": 0.44, "the_cell's_moment_μB": 0, "highest_filled_orbital": {"eV": -0.44, "percent_on_the_guest": 3}, "lowest_empty_orbital": {"eV": 1.25, "percent_on_the_guest": 1}}}}, "DD-RSH-CAM": {"moments_and_shares": "Hirshfeld's and Voronoi's, in our DFT code", "nearest_atoms_of_the_replaced_atom_Å": {"Pb": [2.97, 2.97, 2.97, 2.97, 2.97, 2.97]}, "by_charge": {"-1": {"nearest_atoms_Å": {"Pb": [2.28, 2.29, 2.31, 3.3, 3.3, 3.32]}, "guest_off_its_site_Å": 0.54, "largest_move_of_a_host_atom_Å": 0.44, "the_cell's_moment_μB": 0, "highest_filled_orbital": {"eV": -0.48, "percent_on_the_guest": 3}, "lowest_empty_orbital": {"eV": 1.06, "percent_on_the_guest": 1}}}}}, "structure": {"host": {"relaxed_in": "r²SCAN+rVV10", "relaxed_by": "our DFT code", "cell": {"a": 5.942}, "sites": [["Pb", "4a", 0, 0, 0], ["S", "4b", 0.5, 0.5, 0.5]], "starting_structure": "a measured one from the Crystallography Open Database"}, "defect_in_r²SCAN+rVV10": {"supercell_vectors_Å": [[8.913, 0.0, -8.913], [0.0, 8.913, -8.913], [8.913, 8.913, 0.0]], "the_16_nearest_atoms_from_the_guest_by_charge_Å": {"-1": [["Pb", 2.33, -0.22, -0.22], ["Pb", -0.22, -0.21, 2.33], ["Pb", -0.21, 2.37, -0.2], ["Pb", -0.24, -0.25, -3.1], ["Pb", -3.1, -0.25, -0.24], ["Pb", -0.23, -3.12, -0.23], ["S", 2.86, 2.77, -0.13], ["S", -0.13, 2.76, 2.86], ["S", 2.85, -0.21, 2.85], ["S", -0.12, 2.76, -3.1], ["S", -3.1, 2.76, -0.12], ["S", -3.12, -0.21, 2.87], ["S", 2.88, -0.21, -3.12], ["S", 2.86, -3.21, -0.12], ["S", -0.12, -3.22, 2.86], ["S", -3.09, -0.22, -3.09]]}}}, "notes": {"on all the methods": ["Charges from +3 to −1 were calculated, in a supercell of 54 atoms whose images lie 12.6 Å apart. There, at one mean-value k-point, away from Γ, VASP relaxed 34 defect structures with PBEsol, and then, with r²SCAN+rVV10, the best at each charge that the defect held. A relaxation stops, often at its first step in the second functional, once it is predicted to gain under 4 meV more in the first or 8 meV in the second (16 after its first step), and that gain is counted. One that runs out of steps may have up to 50 meV left. The size correction (after Kumagai and Oba) uses a static permittivity of over 200. Of the structures in PBEsol, 12 began from random distortions, at a charge of −1. Where PBEsol left other forms near the best there, the lowest few were relaxed in r²SCAN+rVV10 too. Last, two in PBEsol began from the best structure of a nearby charge. That stage found no clearly lower state that is counted. Since the first supercell's size can decide between close structures, three more of them, at a charge of −1, were relaxed in r²SCAN+rVV10 in a larger one too. No clearly lower state came of that.", "Only the nearest neighbours are listed, so longer bonds may be left out.", "Every value leaves out spin–orbit coupling, which in r²SCAN+rVV10 narrows the host's gap by 0.48 eV (82%).", "The host was relaxed with its symmetry kept. On a coarser k-mesh that both codes took, VASP's gap with the supercell's PAW files differs from our DFT code's in HSE06 by +0.011 eV (+1.4%), and in DD-RSH-CAM by +0.051 eV (+8.7%). The conduction-band bottom is set by our DFT code's gap, so depths below it from VASP's cells would change by as much against VASP's own.", "DD-RSH-CAM's share of exact exchange comes from the electronic permittivity in r²SCAN, and wasn't made self-consistent. Fitted to the screening in the random-phase approximation on r²SCAN's bands, its inverse range is 1.22 Å⁻¹.", "Spin–orbit coupling closes the host's gap in r²SCAN, or nearly does, and may invert its bands, so that gap's change may understate how far the edges move.", "The search can still miss a lower structure. In 91 settled defects of a random sample, twelve further random starting structures at each charge that they held lowered the least energy at some Fermi level by over 0.1 eV in 11, in r²SCAN's first supercell. The median of those falls was 0.4 eV (17% of the gap), and the largest 1.9 eV. Counting unstable charges too, 27 of 424 states fell by over 0.1 eV. This record's values include no such further random structures.", "To scale any error here, 0.1 eV is 12% of this crystal's gap in HSE06. The tests and other runs of ours that the methods' notes cite mostly used earlier builds of the programs."], "on r²SCAN+rVV10": ["Aligned by the mean electrostatic potential, HSE06's valence-band top lies 0.15 eV below r²SCAN+rVV10's, and its conduction-band bottom 0.06 eV above r²SCAN+rVV10's, whose gap is 0.60 eV with the supercell's settings. Unless it is said below, a deep level stays put while those edges move, so its depth changes by that edge's shift.", "With r²SCAN+rVV10, VASP also relaxed the states that are stable or nearly so in a larger supercell, of 128 atoms whose images lie 16.8 Å apart, and corrected them likewise. That changed their energies by +0.13 eV at −1. In that cell they and the perfect crystal were last relaxed with four k-points in place of one, which by itself changed their energies by up to 0.01 eV. The results include those changes, while the structures are the first cell's. Any other charge takes the change of the nearest one that was repeated. Counting from the valence-band top, the first cell alone gave (0/−1) shallow, under 0.01 eV from the valence-band top by a hydrogen-like model. A still larger cell might move the formation energy by up to as much again, either way.", "The level (0/−1) is shallow: no deeper state of its hole was found by a search that began in PBEsol, and a hydrogen-like model with a calculated band mass of 0.16 free-electron masses binds it by under 0.01 eV. No positive state was found to be stable in the gap (though the crossing (+1/−1) lies only 0.34 eV inside the valence band).", "At a charge of −1, it has 6 Pb at 2.35 to 3.13 Å, where S had 6 Pb at 2.97 Å, and lies 0.3 Å off the site.", "At a charge of +1 it or the atoms near it can rearrange, but the best such structure that was found misses being stable by 0.68 eV where it comes nearest: it has 1 S at 1.69 Å and 2 Pb at 2.33 to 2.48 Å, where S had 6 Pb at 2.97 Å (of which 4 Pb are now 4.06 to 5.85 Å away), and lies 3.2 Å off the site.", "With the Fermi level at the valence-band top, the formation energy is 4.32 eV at a charge of +3 and 4.11 eV at +2. By these runs those charges are never stable, and in a larger cell the defect may not keep them.", "N₂ is taken as no richer than at 1000 K and 1 bar, and all else is at 0 K.", "The chemical potentials rest on energies at 0 K in r²SCAN+rVV10, by our DFT code, of the elements, the host and any competing phases, each relaxed within its symmetry and searched for lower magnetic states in small cells. Those phases were picked from lists of known and predicted crystals by earlier calculations and learned potentials' estimates, so one may have been missed. Unmeasured cells that seem to be only the host with a little of the guest weren't counted."], "on HSE06": ["Our DFT code then relaxed the perfect cell and six of the defect's structures in HSE06, on the same lattice but without dispersion forces. The perfect cell's atoms hardly moved. The valence-band top is the perfect cell's highest level, moved by HSE06's step from its k-point to the true top, and the gap of 0.8 eV is HSE06's by our DFT code.", "At each structure's end our DFT code searched for a lower electronic state, with the net spin free. The atoms were held in that search, so it can miss a state that is lower only once they have moved. For the states that count it found none more than 0.03 eV lower.", "With r²SCAN+rVV10, VASP also relaxed the states that are stable or nearly so in a larger supercell, of 128 atoms whose images lie 16.8 Å apart, and corrected them likewise. That changed their energies by +0.13 eV at −1. In that cell they and the perfect crystal were last relaxed with four k-points in place of one, which by itself changed their energies by up to 0.01 eV. HSE06 wasn't run in that cell, and its energies at those charges are given the same changes. Any other charge takes the change of the nearest one that was repeated.", "As the Fermi level rises through the gap, the defect's charge goes from 0 to −1. (0/−1) is shallow: no deeper state of its hole was found, and a hydrogen-like model with a calculated band mass of 0.16 free-electron masses binds it by under 0.01 eV. No positive state was found to be stable in the gap (though the crossing (+1/−1) lies only 0.25 eV inside the valence band).", "Counting from the valence-band top, the study from r²SCAN+rVV10's energies, in the same gap, has (0/−1) shallow, under 0.01 eV from the valence-band top by a hydrogen-like model.", "At a charge of −1, it has 3 Pb at 2.29 Å, where S had 6 Pb at 2.97 Å (of which 3 Pb are now 3.31 Å away), and lies 0.5 Å off the site.", "At a charge of +1 it can rearrange, but the best such structure that was found misses being stable by 0.50 eV where it comes nearest: it has 1 S at 1.69 Å and 2 Pb at 2.31 to 2.47 Å, where S had 6 Pb at 2.97 Å (of which 4 Pb are now 4.10 to 5.83 Å away), and lies 3.2 Å off the site.", "The defect's own relaxation in HSE06 gained 0.07 eV at +3, 0.04 eV at +2, 0.05 eV at +1, 0.03 eV at 0 and 0.05 eV at −1.", "These further numbers aren't settled. Another state at a charge of 0 isn't counted, since some of the charge is in a band. If it is counted, then by HSE06's own states, at +3, +2, +1, 0 and −1, (0/−1) lies 0.31 eV inside the valence band. The energy of so spread a hole depends on the cell. At its one k-point, the perfect crystal's highest filled level lies 0.40 eV below the valence-band top, and the hole gains up to 0.09 eV by exchange with itself.", "A shallow level's depth isn't the hybrid's own, since the model takes the mass and permittivity that the study in r²SCAN used."], "on DD-RSH-CAM": ["Our DFT code then relaxed the perfect cell and six of the defect's structures in DD-RSH-CAM, on the same lattice but without dispersion forces. The perfect cell's atoms hardly moved. The valence-band top is the perfect cell's highest level, moved by DD-RSH-CAM's step from its k-point to the true top, and the gap of 0.6 eV is DD-RSH-CAM's by our DFT code. DD-RSH-CAM's share of exact exchange falls from 100% at short range to 7% at long range, which is the inverse of the crystal's electronic permittivity, and is half way between at 0.4 Å.", "At each structure's end our DFT code searched for a lower electronic state, with the net spin free. The atoms were held in that search, so it can miss a state that is lower only once they have moved. For the states that count it found none more than 0.03 eV lower.", "With r²SCAN+rVV10, VASP also relaxed the states that are stable or nearly so in a larger supercell, of 128 atoms whose images lie 16.8 Å apart, and corrected them likewise. That changed their energies by +0.13 eV at −1. In that cell they and the perfect crystal were last relaxed with four k-points in place of one, which by itself changed their energies by up to 0.01 eV. DD-RSH-CAM wasn't run in that cell, and its energies at those charges are given the same changes. Any other charge takes the change of the nearest one that was repeated.", "As the Fermi level rises through the gap, the defect's charge goes from 0 to −1. (0/−1) is shallow: no deeper state of its hole was found, and a hydrogen-like model with a calculated band mass of 0.16 free-electron masses binds it by under 0.01 eV. No positive state was found to be stable in the gap (though the crossing (+1/−1) lies only 0.31 eV inside the valence band).", "Counting from the valence-band top, the study from r²SCAN+rVV10's energies, in HSE06's gap of 0.8 eV, has (0/−1) shallow, under 0.01 eV from the valence-band top by a hydrogen-like model.", "At a charge of −1, it has 3 Pb at 2.29 Å, where S had 6 Pb at 2.97 Å (of which 3 Pb are now 3.31 Å away), and lies 0.5 Å off the site.", "At a charge of +1 it can rearrange, but the best such structure that was found misses being stable by 0.61 eV where it comes nearest: it has 1 S at 1.68 Å and 2 Pb at 2.31 to 2.47 Å, where S had 6 Pb at 2.97 Å (of which 4 Pb are now 4.10 to 5.83 Å away), and lies 3.2 Å off the site.", "The defect's own relaxation in DD-RSH-CAM gained 0.05 eV at +3, 0.03 eV at +2, 0.04 eV at +1, 0.02 eV at 0 and 0.05 eV at −1.", "These further numbers aren't settled. Another state at a charge of 0 isn't counted, since some of the charge is in a band. If it is counted, then by DD-RSH-CAM's own states, at +3, +2, +1, 0 and −1, (0/−1) lies 0.31 eV inside the valence band. The energy of so spread a hole depends on the cell. At its one k-point, the perfect crystal's highest filled level lies 0.43 eV below the valence-band top, and the hole gains up to 0.12 eV by exchange with itself.", "A shallow level's depth isn't the hybrid's own, since the model takes the mass and permittivity that the study in r²SCAN used."]}, "run_times": ["HSE06 single point, with a search for lower states, in our DFT code (54 atoms): 412 s on 8 vCPUs (Intel Xeon).", "HSE06 relaxation, with a search for lower states, in our DFT code, 7 runs (54 atoms): 615 to 5,924 s each on 8 vCPUs (AMD EPYC, Intel Xeon).", "HSE06 band edges of the host in our DFT code (2 atoms): 18 s on 16 vCPUs (Intel Xeon).", "DD-RSH-CAM single point, with a search for lower states, in our DFT code (54 atoms): 1,381 s on 8 vCPUs (Intel Xeon).", "DD-RSH-CAM relaxation, with a search for lower states, in our DFT code, 7 runs (54 atoms): 484 to 3,160 s each on 8 vCPUs (AMD EPYC, Intel Xeon).", "DD-RSH-CAM band edges of the host in our DFT code (2 atoms): 25 s on 16 vCPUs (Intel Xeon).", "HSE06 single point of a reference in our DFT code, 2 runs (2 to 32 atoms): 8 to 83 s each on 8 vCPUs (AMD EPYC).", "r²SCAN+rVV10 single point, with a search for lower states, in our DFT code, 2 runs (54 atoms): 71 to 73 s each on 8 vCPUs (AMD EPYC).", "r²SCAN+rVV10 single point of a reference in our DFT code, 2 runs (2 to 32 atoms): 3 to 7 s each on 8 vCPUs (AMD EPYC)."]}